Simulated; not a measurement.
{"material": "amorphous In₀.₆La₀.₄O₁.₅ on GaN", "family": "amorphous insulators on GaN and silicon carbide", "design": {"channel": "GaN", "host": "In", "guest": "La", "share": 0.4, "nitrogen": 0}, "what": "one cell of amorphous In₀.₆La₀.₄O₁.₅", "formula": "In25La17O63", "method": "Quenched from the melt with the learned potential PET-MAD, which also gave the vibrations, and relaxed with its cell in r²SCAN (our DFT code). The gap with vibrations is from one snapshot, so its difference from the gap at rest is noisy. A gap is at Γ. It passes over one filled level for every 20 anions, and up to as many empty ones that are spread over fewer than ten atoms. The optical permittivity is from r²SCAN in VASP.", "check_against_measurements": {"summary": "Barriers for holes were compared with 18 photoemission values from three groups, mostly of simple oxides on GaN. A change of insulator within one group's values was 0.63 eV off, against 1.03 eV for predicting no change, but among the metal oxides alone it was hardly better than predicting no change. Barriers for electrons failed the same check (1.6 eV off, no better than no change), and oxynitrides, the interface's own dipole and the other properties are unchecked.", "properties": {"barrier for holes": {"bar": "missed, with an error in a change of 0.63 eV, where 0.5 was allowed and predicting no change gives 1.03", "least_change_taken_as_resolved": "0.65 eV"}}, "failed": {"barrier for electrons": "an error in a change of 1.63 eV, against a bar of 0.50 and 1.60 for predicting no change"}}, "known_limit": "Against 12 measured cases on GaN and SiC, ten of this method's conduction edges were within about 0.8 eV, as often high as low. MgO's was about 3 eV too low, and that of an oxide of Al and Ti 1.5 eV too high. So a change in the barrier for electrons between insulators was no better than predicting none.", "caveats": ["By our own rule, a cell is partly crystallised if its cations' strongest Bragg peak is over half a perfect crystal's. Glassy ones have 0.15 to 0.4 of it, and some lie between.", "The hybrid's gaps of these glasses can miss those of real films by about 2 eV either way. Silica's is 9.9 eV against a measured 8.9 (Afanas'ev and Stesmans, 2000), and MgO's barriers on GaN are 2.3 eV for holes and 0.1 for electrons, against a measured 1.2 and 2.8 (Supardan and colleagues, 2019)."], "quench_ps": 14.1, "partly_crystallised": false, "density_g_cm3": 6.514, "optical_permittivity_zz": 4.253, "gap_ev": {"r2scan": 2.319, "hse06": 3.221, "dielectric_dependent_pbe0": 3.82, "dielectric_dependent_pbe0_with_vibrations": 3.573}, "cations": {"In": {"anions_around": 5.24, "median_bond_angstrom": 2.148}, "La": {"anions_around": 7.176, "median_bond_angstrom": 2.501}}, "largest_force_left_ev_angstrom": 0.048, "structure_from_learned_potential": {"lattice_angstrom": [[11.705, 0.0, 0.0], [0.0, 11.705, 0.0], [0.0, 0.0, 11.705]], "sites_fractional": [["In", 0.7812, 0.9585, 0.5369], ["O", 0.2411, 0.326, 0.6054], ["O", 0.6796, 0.1022, 0.8176], ["In", 0.0897, 0.6779, 0.1901], ["La", 0.0198, 0.3433, 0.2031], ["O", 0.2209, 0.7936, 0.1017], ["O", 0.9268, 0.2685, 0.8192], ["La", 0.2645, 0.4977, 0.3568], ["O", 0.6381, 0.096, 0.2193], ["O", 0.9181, 0.8818, 0.4483], ["O", 0.4407, 0.1494, 0.7667], ["O", 0.3912, 0.5953, 0.9063], ["O", 0.8438, 0.2181, 0.1228], ["O", 0.0672, 0.1803, 0.3192], ["La", 0.822, 0.2099, 0.6343], ["In", 0.5825, 0.785, 0.0651], ["La", 0.4133, 0.2174, 0.5504], ["O", 0.3838, 0.9863, 0.9836], ["In", 0.4616, 0.3072, 0.2431], ["In", 0.1371, 0.2546, 0.471], ["O", 0.4081, 0.4727, 0.1821], ["In", 0.5605, 0.0235, 0.3828], ["In", 0.58, 0.2585, 0.8058], ["La", 0.8149, 0.6438, 0.0078], ["O", 0.7139, 0.3541, 0.7357], ["O", 0.9929, 0.7295, 0.0509], ["O", 0.091, 0.3355, 0.0126], ["In", 0.503, 0.0374, 0.1072], ["O", 0.9581, 0.6815, 0.5947], ["O", 0.8929, 0.0116, 0.6962], ["O", 0.1478, 0.4461, 0.794], ["O", 0.0333, 0.18, 0.599], ["In", 0.7993, 0.9773, 0.8442], ["In", 0.0743, 0.5771, 0.6915], ["O", 0.3446, 0.3704, 0.9219], ["La", 0.8979, 0.5095, 0.4419], ["O", 0.9384, 0.6067, 0.8244], ["O", 0.7124, 0.8558, 0.6744], ["O", 0.0814, 0.4123, 0.4001], ["La", 0.5448, 0.9747, 0.7193], ["In", 0.7295, 0.3469, 0.075], ["O", 0.8369, 0.4528, 0.988], ["In", 0.7813, 0.047, 0.1182], ["In", 0.3245, 0.8154, 0.2557], ["La", 0.5828, 0.593, 0.2866], ["La", 0.3162, 0.8104, 0.8944], ["O", 0.3055, 0.2983, 0.341], ["In", 0.2978, 0.9547, 0.5543], ["O", 0.1724, 0.6705, 0.8307], ["O", 0.5858, 0.3331, 0.9695], ["La", 0.0668, 0.9356, 0.0876], ["In", 0.8233, 0.7204, 0.7049], ["In", 0.0059, 0.1902, 0.9599], ["In", 0.8555, 0.4381, 0.807], ["O", 0.7143, 0.6015, 0.4358], ["O", 0.5331, 0.214, 0.3846], ["O", 0.3707, 0.8448, 0.6884], ["O", 0.9058, 0.0376, 0.9778], ["O", 0.9575, 0.6856, 0.3153], ["O", 0.4205, 0.9766, 0.2629], ["O", 0.6236, 0.3871, 0.2138], ["O", 0.6643, 0.0898, 0.5733], ["O", 0.724, 0.7244, 0.1752], ["O", 0.2174, 0.6062, 0.5752], ["O", 0.1358, 0.1565, 0.8216], ["O", 0.7123, 0.5921, 0.7606], ["O", 0.4805, 0.6112, 0.6746], ["O", 0.5288, 0.8101, 0.8908], ["La", 0.1936, 0.4967, 0.981], ["O", 0.959, 0.435, 0.6486], ["O", 0.8552, 0.4113, 0.2741], ["La", 0.3048, 0.1706, 0.9371], ["La", 0.0931, 0.7765, 0.4643], ["O", 0.1324, 0.9164, 0.6011], ["O", 0.4931, 0.3621, 0.6679], ["La", 0.7379, 0.2532, 0.3392], ["O", 0.4728, 0.739, 0.1935], ["O", 0.4619, 0.0165, 0.5358], ["O", 0.2104, 0.685, 0.3176], ["O", 0.8931, 0.9476, 0.2142], ["O", 0.134, 0.5083, 0.1724], ["O", 0.1142, 0.9164, 0.8719], ["O", 0.2545, 0.1097, 0.4717], ["In", 0.0291, 0.7617, 0.8755], ["In", 0.4725, 0.469, 0.0147], ["O", 0.7626, 0.3609, 0.5], ["O", 0.144, 0.1134, 0.0769], ["La", 0.3366, 0.4677, 0.7258], ["O", 0.8486, 0.1136, 0.4362], ["In", 0.5549, 0.6478, 0.8317], ["O", 0.3233, 0.8203, 0.4421], ["In", 0.378, 0.6992, 0.5595], ["In", 0.0676, 0.0254, 0.7196], ["La", 0.6304, 0.4902, 0.5888], ["In", 0.9816, 0.028, 0.3578], ["O", 0.4025, 0.1884, 0.1246], ["O", 0.6093, 0.603, 0.0066], ["O", 0.8494, 0.8078, 0.8683], ["O", 0.1306, 0.9361, 0.2937], ["In", 0.0828, 0.3026, 0.7189], ["O", 0.6813, 0.8924, 0.3952], ["O", 0.4472, 0.5704, 0.4384], ["La", 0.2546, 0.1095, 0.2624], ["In", 0.8161, 0.8038, 0.3094], ["O", 0.6529, 0.9501, 0.0358]]}, "structure_after_r2scan": {"lattice_angstrom": [[11.725, 0.098, -0.004], [0.098, 11.964, 0.318], [-0.004, 0.318, 11.348]], "sites_fractional": [["In", 0.7685, 0.978, 0.5389], ["O", 0.2448, 0.341, 0.5785], ["O", 0.6818, 0.1112, 0.8067], ["In", 0.0968, 0.6806, 0.1941], ["La", 0.9946, 0.3402, 0.1918], ["O", 0.2271, 0.7946, 0.1048], ["O", 0.9411, 0.2806, 0.8088], ["La", 0.2636, 0.4859, 0.3914], ["O", 0.6245, 0.0797, 0.2173], ["O", 0.9061, 0.8775, 0.4656], ["O", 0.4441, 0.157, 0.7627], ["O", 0.4017, 0.592, 0.9027], ["O", 0.8171, 0.2206, 0.1688], ["O", 0.0628, 0.171, 0.3038], ["La", 0.8229, 0.2176, 0.6382], ["In", 0.6152, 0.7835, 0.0596], ["La", 0.4216, 0.2093, 0.5521], ["O", 0.4073, 0.9858, 0.9501], ["In", 0.4333, 0.3026, 0.2263], ["In", 0.14, 0.2465, 0.4509], ["O", 0.3669, 0.4599, 0.153], ["In", 0.5388, 0.0079, 0.3774], ["In", 0.5854, 0.2632, 0.8055], ["La", 0.8585, 0.6022, 0.0621], ["O", 0.7203, 0.3655, 0.7378], ["O", 0.9942, 0.7479, 0.058], ["O", 0.1081, 0.3162, 0.0278], ["In", 0.5032, 0.029, 0.0948], ["O", 0.9861, 0.7315, 0.662], ["O", 0.8889, 0.025, 0.7015], ["O", 0.1587, 0.4389, 0.7946], ["O", 0.0314, 0.1944, 0.5882], ["In", 0.7972, 0.9823, 0.8578], ["In", 0.0793, 0.5823, 0.713], ["O", 0.3605, 0.3645, 0.9078], ["La", 0.8986, 0.5085, 0.4244], ["O", 0.949, 0.5906, 0.8611], ["O", 0.703, 0.8803, 0.6846], ["O", 0.0674, 0.4067, 0.3816], ["La", 0.5322, 0.9724, 0.7551], ["In", 0.7217, 0.3583, 0.0932], ["O", 0.8536, 0.4182, 0.9949], ["In", 0.7781, 0.0538, 0.1282], ["In", 0.3369, 0.7972, 0.2541], ["La", 0.5948, 0.5856, 0.2782], ["La", 0.3161, 0.7943, 0.9044], ["O", 0.2803, 0.2991, 0.3246], ["In", 0.301, 0.9508, 0.5569], ["O", 0.1736, 0.6656, 0.8557], ["O", 0.5911, 0.328, 0.9739], ["La", 0.0537, 0.9321, 0.0863], ["In", 0.8153, 0.7453, 0.7129], ["In", 0.0245, 0.1889, 0.947], ["In", 0.8604, 0.4456, 0.8106], ["O", 0.7285, 0.6276, 0.4273], ["O", 0.5016, 0.1948, 0.366], ["O", 0.3645, 0.8356, 0.6968], ["O", 0.9029, 0.0604, 0.9847], ["O", 0.967, 0.6892, 0.3307], ["O", 0.4133, 0.9608, 0.2502], ["O", 0.5928, 0.3866, 0.2206], ["O", 0.6598, 0.1305, 0.5463], ["O", 0.7353, 0.7229, 0.1828], ["O", 0.2215, 0.6081, 0.5832], ["O", 0.1433, 0.1591, 0.8038], ["O", 0.7232, 0.6014, 0.7454], ["O", 0.4907, 0.6092, 0.6767], ["O", 0.5398, 0.7988, 0.8929], ["La", 0.2011, 0.4844, 0.9915], ["O", 0.9638, 0.4636, 0.6403], ["O", 0.825, 0.4628, 0.23], ["La", 0.3094, 0.1703, 0.9237], ["La", 0.0929, 0.7814, 0.4727], ["O", 0.129, 0.9328, 0.5853], ["O", 0.5031, 0.3616, 0.6551], ["La", 0.7032, 0.2333, 0.3575], ["O", 0.4877, 0.7338, 0.1827], ["O", 0.4677, 0.0066, 0.5502], ["O", 0.2207, 0.6667, 0.3208], ["O", 0.8842, 0.9432, 0.2229], ["O", 0.0638, 0.5245, 0.1339], ["O", 0.1066, 0.9144, 0.8661], ["O", 0.2629, 0.1083, 0.4707], ["In", 0.0215, 0.7616, 0.8694], ["In", 0.48, 0.4628, 0.0109], ["O", 0.7606, 0.3699, 0.4839], ["O", 0.1562, 0.0919, 0.0609], ["La", 0.348, 0.4632, 0.7227], ["O", 0.8514, 0.1133, 0.4381], ["In", 0.5702, 0.6412, 0.8377], ["O", 0.3252, 0.8199, 0.4415], ["In", 0.3826, 0.6981, 0.5629], ["In", 0.0651, 0.029, 0.7134], ["La", 0.6379, 0.4981, 0.5864], ["In", 0.9766, 0.0215, 0.3608], ["O", 0.3959, 0.1746, 0.115], ["O", 0.6283, 0.5844, 0.0158], ["O", 0.8443, 0.812, 0.8789], ["O", 0.1224, 0.9293, 0.2995], ["In", 0.0887, 0.3156, 0.6985], ["O", 0.6734, 0.8971, 0.4067], ["O", 0.453, 0.5652, 0.4388], ["La", 0.2481, 0.0976, 0.253], ["In", 0.8067, 0.7953, 0.334], ["O", 0.6668, 0.9551, 0.0213]]}, "run_times": ["r²SCAN and HSE06 on the channel's crystal in our DFT code (4 atoms): 11 s on 16 vCPUs (Intel Xeon).", "melt, quench and vibrations of the glass with PET-MAD, 6 runs (105 atoms): 1,956 to 1,993 s each on 4 vCPUs (AMD EPYC).", "r²SCAN relaxation of the glass in our DFT code, 6 runs (105 atoms): 412 to 1,468 s each on 16 vCPUs (Intel Xeon).", "levels of the glass in our DFT code, once with HSE06 and twice with dielectric-dependent PBE0, 6 runs (105 atoms): 427 to 1,311 s each on 16 vCPUs (Intel Xeon).", "melt and quench of the insulator on the channel with PET-MAD, 10 runs (287 atoms): 978 to 1,679 s each on 16 vCPUs (AMD EPYC).", "r²SCAN relaxation of the stack in our DFT code, 10 runs (377 atoms): 494 to 1,819 s each on 16 vCPUs (Intel Xeon)."]}